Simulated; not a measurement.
{"formula": "Sc3TeCl7", "space_group": "P3m1", "property": "effective masses", "method": {"name": "r²SCAN+rVV10 without spin–orbit coupling or phonons, as the bare bands' conductivity masses, averaged over each edge's carriers at 300 K", "program": "The DFT code and BoltzTraP2 26.3.1", "known_error": "We have no test on bands as narrow as its holes', whose masses depend strongly on the functional, and whose real carriers often hop as small polarons, while in our tests the electrons' masses of 12 semiconductors were 8% off HSE06's."}, "notes": ["A carrier's mass is the harmonic mean over directions.", "The distance to the next band is the least at one k-point, among the states within 0.1 eV of the edge.", "Spin–orbit coupling on its heavy atoms can change the masses markedly.", "Spin–orbit coupling splits a degenerate valence top, and can make the holes' density-of-states mass lighter.", "Values are capped at 50 mₑ. A heavier mass is only rough, and the interpolation's noise can make it far too light.", "The remaining notes are on the crystal's structure and ground state.", "The gap of a halide in r²SCAN+rVV10 is typically 25 to 35% too narrow, by our tests.", "With spin–orbit coupling a gap in r²SCAN+rVV10 is usually too narrow, so it needn't be nearer the real one than the gap without."], "values": {"electron_mass_mₑ": 2.2, "electron_masses_by_direction_mₑ": {"in the ab plane": 1.5, "along c": "over 50"}, "electron_density_of_states_mass_mₑ": 7.6, "effective_density_of_conduction_states_at_300_K_per_cm3": 5.2e+20, "conduction_bottom_at": "Γ", "distance_to_the_next_conduction_band_eV": 0.0, "hole_mass_mₑ": 3.1, "hole_masses_by_direction_mₑ": {"in the ab plane": 2.5, "along c": 5.7}, "hole_density_of_states_mass_mₑ": 4.7, "effective_density_of_valence_states_at_300_K_per_cm3": 2.6e+20, "valence_top_at": "A", "distance_to_the_next_valence_band_eV": 0.0}, "structure": {"cell": {"a": 7.48, "c": 6.266}, "sites": [["Sc", "3d", 0.1641, 0.8359, 0], ["Te", "1a", 0, 0, 0.2919], ["Cl", "1b", "1/3", "2/3", 0.7613], ["Cl", "3d", 0.4903, 0.5097, 0.2095], ["Cl", "3d", 0.8406, 0.1594, 0.7814]], "relaxed_in": "r²SCAN+rVV10", "starting_structure": "a calculated one from the Alexandria database"}, "ground_state": {"method": "r²SCAN+rVV10", "program": "dft", "energy_above_hull_meV_per_atom": 39, "magnetic_order": "none"}, "notes_on_the_results": {"notes": ["The conduction band comes within 0.02 eV of its bottom at A too.", "Electrons, whose edge lies at Γ: 1.50 mₑ in the ab plane and 240 along c, with a harmonic mean of 2.24. Their band comes within 0.02 eV of that edge at A, where the gap counts as direct. Their density-of-states mass, with all bands and valleys, is 7.56 mₑ. Two bands meet at the edge, to within 5 meV.", "Two bands meet at the valence top, to within 5 meV."]}, "run_times": {"this_property": ["r²SCAN+rVV10 single point with band energies, 2 runs (11 atoms, 36 k-points): 12 s (bands at 1 k-point) and 23 s (bands at 27 k-points) on 4 vCPUs (Intel Xeon).", "r²SCAN+rVV10 single point with band energies, 5 runs (11 atoms, 36 k-points): from 16 s (bands at 159 k-points) to 30 s (bands at 320 k-points) on 16 vCPUs (Intel Xeon), summing to 2.0 min.", "BoltzTraP2, band interpolation and Boltzmann transport (11 atoms, 6 bands, 548 irreducible k-points): 12 s on 4 vCPUs (AMD EPYC).", "Together these used 35 vCPU-minutes."]}}